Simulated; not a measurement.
{"material": "HfO2 with La on 6.25% of the cation sites, Gd on 6.25% of the cation sites and compensating vacancies on 3.12% of the O sites, stress-free", "wanted": "its permittivity, stiffness and piezoelectric constants", "series": ["HfO2 with 2 La on cation sites, 2 X on cation sites and 2 anion vacancies, in a cell of 32 formula units, stress-free: the element X changes", "Fluorite oxides with 2 La on cation sites, 2 Gd on cation sites and 2 anion vacancies, in a cell of 32 formula units, stress-free: the host changes", "HfO2 with n La on cation sites, n Gd on cation sites and n anion vacancies, in a cell of 32 formula units, stress-free: the number n changes", "HfO2 with 2 X on cation sites, 2 Gd on cation sites and 2 anion vacancies, in a cell of 32 formula units, stress-free: the element X changes"], "method": "Plane-wave PAW DFT in our DFT code, at 0 K, in a neutral periodic cell of 32 formula units, Hf28La2Gd2O62, with a smooth cutoff centred at 570 eV (510 in HSE06). Structures were searched with the learned potential PET-MAD, and relaxed on the forces of r²SCAN+rVV10. The cations are in one fixed quasi-random arrangement. Vacancies and guest anions are on the lowest sites that a search of each stress-free phase found. The search for the tetragonal phase leans against forms in which Hf and Zr lose their eighth bond, so such a form can lie lower. The cell's edges are relaxed and its angles held, but for the monoclinic one. The 4f shell of Gd is held in the core. Values in r²SCAN, PBEsol, LDA and HSE06 are each relaxed again in that functional, on its own lattice. Gaps are between the last filled and the first empty level on four k-points that include Γ, after a search for lower electronic states. Optical permittivities and Born charges are by perturbation theory, on k-points that our DFT code refines. The ions' harmonic response, the stiffness and the Berry phases are by finite differences on the k-point (¼, ¼, ¼), and in HSE06 on those four points.", "definitions": "Permittivities are relative and at fixed strain, stiffnesses are at fixed field, and piezoelectric constants are the proper ones. All are those of one domain, with no part from moving walls, hopping defects or a change of phase. Axes 1, 2 and 3 are x, y and z, which lie along or near each cell's a, b and c. In the polar phase a is the long axis, and c points along the polarisation as counted from the fluorite structure. The tetragonal phase has a cell like the fluorite's, and its fourfold axis is that of its largest shift, which is usually a. d33f is along c, with the plane across it clamped. A mean is a third of the trace. The effective polar frequency is that at which one vibration with all the Born charges' strength would give the ions' part of the permittivity. The shifts are means along axis 3, for a field or a strain along it, and linearity is tested only there. Coordinations are Hoppe's effective ones.", "known_errors": ["Mean errors of r²SCAN+rVV10 against measurements at room temperature, with marks that were set beforehand: monoclinic and polar fluorites' static permittivity, 17% on 4 values (mark 25%); bulk yttria-stabilised zirconia's static permittivity, 21% on 4 values (mark 20%) and 44% on 1 change with doping, which misses; doped tetragonal and cubic films' static permittivity, 41% on 6 values (mark 25%), which misses; yttria-stabilised zirconia's optical permittivity, 9% on 1 value (mark 10%).", "For HfO2 and its alloys alone, the sizes were off by these amounts: static permittivity −31 to +145% (8 values).", "For ZrO2 and its alloys alone, the sizes were off by these amounts: static permittivity −11 to +27% (6 values); optical permittivity +9% (1 value).", "Laboratories differ by up to about half on these permittivities. Stiffnesses, piezoelectric constants, strained films and uncompensated vacancies weren't checked against measurements.", "Against denser k-meshes, in one or two doped cells, the semilocal permittivities, stiffnesses and e33 moved by 0.2% at most, and the shears' e by under 2%, but the one k-point splits tetragonal HfO2's two equal principal values by up to 6%.", "In 16 polar cells VASP, along our DFT code's patterns of shifts, differed on average by 2.9% in the ions' part of ε33, 3.7% in e33 and 0.6% in C33.", "In 3 doped hafnias, the standard deviation between two or three quasi-random arrangements was 0 to 2% in the monoclinic phase's mean static permittivity, 1 to 5% in the polar one's, 18 to 39% in the tetragonal one's and 7 to 43% in e33.", "In 5 doped zirconias, the standard deviation between two or three quasi-random arrangements was 0 to 1% in the monoclinic phase's mean static permittivity, 1 to 10% in the polar one's, 2 to 7% in the tetragonal one's and 3 to 32% in e33."], "doubts": ["Some of these results are doubtful; see the notes after them."], "phases": {"polar orthorhombic (Pca2₁)": {"mean_static_permittivity": {"r²SCAN+rVV10": 23.3, "r²SCAN": 23.6, "PBEsol": 24.8, "LDA": 24.4, "HSE06": 23.1}, "static_permittivity_11_22_33": {"r²SCAN+rVV10": [19.8, 23.5, 26.4], "r²SCAN": [20.3, 24.4, 26.3], "PBEsol": [21.1, 25.4, 28.0], "LDA": [20.3, 24.3, 28.5], "HSE06": [19.6, 23.6, 26.0]}, "mean_optical_permittivity": {"r²SCAN+rVV10": 4.64, "r²SCAN": 4.62, "PBEsol": 5.03, "LDA": 5.06, "HSE06": 4.33}, "e33_C_per_m2": {"r²SCAN+rVV10": -0.86, "r²SCAN": -0.76, "PBEsol": -0.74, "LDA": -0.71, "HSE06": -0.66}, "e31_C_per_m2": {"r²SCAN+rVV10": -0.21, "r²SCAN": -0.51, "PBEsol": -0.09, "LDA": 0.45, "HSE06": -0.45}, "e32_C_per_m2": {"r²SCAN+rVV10": -0.95, "r²SCAN": -0.91, "PBEsol": -0.87, "LDA": -0.84, "HSE06": -0.85}, "e15_C_per_m2": {"r²SCAN+rVV10": 0.07, "r²SCAN": 0.01, "PBEsol": 0.08, "LDA": 0.21, "HSE06": 0.02}, "e24_C_per_m2": {"r²SCAN+rVV10": 0.84, "r²SCAN": 0.79, "PBEsol": 0.88, "LDA": 0.98, "HSE06": 0.73}, "d33_pm_per_V": {"r²SCAN+rVV10": -1.5, "r²SCAN": -1.1, "PBEsol": -1.4, "LDA": -1.6, "HSE06": -0.8}, "d31_pm_per_V": {"r²SCAN+rVV10": 1.5, "r²SCAN": 0.0, "PBEsol": 1.9, "LDA": 4.7, "HSE06": 0.1}, "d32_pm_per_V": {"r²SCAN+rVV10": -2.6, "r²SCAN": -2.1, "PBEsol": -2.7, "LDA": -3.6, "HSE06": -2.0}, "d15_pm_per_V": {"r²SCAN+rVV10": 1.3, "r²SCAN": 0.4, "PBEsol": 1.7, "LDA": 4.4, "HSE06": 0.5}, "d24_pm_per_V": {"r²SCAN+rVV10": 12.9, "r²SCAN": 11.8, "PBEsol": 14.7, "LDA": 17.2, "HSE06": 10.8}, "d33f_pm_per_V": {"r²SCAN+rVV10": -2.01, "r²SCAN": -1.82, "PBEsol": -1.75, "LDA": -1.38, "HSE06": -1.48}, "C11_C22_C33_GPa": {"r²SCAN+rVV10": [357, 384, 387], "r²SCAN": [344, 380, 383], "PBEsol": [340, 369, 373], "LDA": [362, 392, 394], "HSE06": [337, 386, 388]}, "C23_C13_C12_GPa": {"r²SCAN+rVV10": [138, 121, 150], "r²SCAN": [134, 113, 141], "PBEsol": [134, 118, 144], "LDA": [147, 132, 158], "HSE06": [133, 107, 138]}, "C44_C55_C66_GPa": {"r²SCAN+rVV10": [67, 69, 90], "r²SCAN": [68, 65, 88], "PBEsol": [62, 63, 84], "LDA": [63, 66, 88], "HSE06": [69, 63, 88]}, "Hill_bulk_and_shear_moduli_GPa": {"r²SCAN+rVV10": [216, 90], "r²SCAN": [209, 89], "PBEsol": [207, 84], "LDA": [223, 86], "HSE06": [206, 89]}, "gap_eV": {"r²SCAN+rVV10": 4.34, "r²SCAN": 4.36, "PBEsol": 3.82, "LDA": 3.8, "HSE06": 5.43}, "lattice_constants_A": {"r²SCAN+rVV10": [5.243, 5.092, 5.135], "r²SCAN": [5.26, 5.104, 5.149], "PBEsol": [5.237, 5.09, 5.132], "LDA": [5.187, 5.05, 5.088], "HSE06": [5.257, 5.108, 5.15]}, "what_explains_them_in_r²SCAN+rVV10": {"volume_per_cation_site_A3": 34.27, "density_g_per_cm3": 9.965, "by_element": {"La": {"coordination": 6.8, "bond_A": 2.408, "bader_charge_e": 2.14, "mean_born_charge_e": 4.28, "shift_against_O_pm_per_MV_per_cm": 1.23, "shift_against_O_pm_per_percent_of_strain": -1.57}, "Hf": {"coordination": 6.5, "bond_A": 2.126, "bader_charge_e": 2.72, "mean_born_charge_e": 5.14, "shift_against_O_pm_per_MV_per_cm": 0.96, "shift_against_O_pm_per_percent_of_strain": -0.63}, "Gd": {"coordination": 7.0, "bond_A": 2.321, "bader_charge_e": 2.21, "mean_born_charge_e": 4.01, "shift_against_O_pm_per_MV_per_cm": 1.08, "shift_against_O_pm_per_percent_of_strain": -1.05}, "O": {"coordination": 3.3, "bond_A": 2.139, "bader_charge_e": -1.37, "mean_born_charge_e": -2.59}}, "largest_shear_stress_that_the_held_shape_leaves_GPa": 0.4, "anions'_mean_polar_shift_A": 0.226, "vacancies'_and_guest_anions'_sites": [{"what": "anion vacancy", "bonded_sites": ["Hf", "Hf", "La"], "nearest_dopant_A": 2.0, "nearest_vacancy_A": 5.8}, {"what": "anion vacancy", "bonded_sites": ["Hf", "Hf", "Hf"], "nearest_dopant_A": 3.6, "nearest_vacancy_A": 5.8}], "effective_polar_frequency_per_cm": 280, "ions'_part_of_the_permittivity_33": {"linear": 21.8, "between fields of ±1 MV/cm": 21.8}, "with_the_ions_clamped": {"e33_C_per_m2": 0.48, "C33_GPa": 433}, "ions'_part_of_e33_C_per_m2": {"linear": -1.33, "between strains of ±0.5%": -1.34}}}, "tetragonal (P4₂/nmc)": {"mean_static_permittivity": {"r²SCAN+rVV10": 33.5, "PBEsol": 35.3, "LDA": 31.3, "HSE06": 39.8}, "static_permittivity's_principal_values": {"r²SCAN+rVV10": [23.3, 36.8, 40.2], "PBEsol": [24.8, 39.3, 41.9], "LDA": [23.1, 32.7, 38.1], "HSE06": [24.2, 40.8, 54.3]}, "mean_optical_permittivity": {"r²SCAN+rVV10": 4.68, "PBEsol": 5.08, "LDA": 5.1, "HSE06": 4.37}, "Hill_bulk_and_shear_moduli_GPa": {"r²SCAN+rVV10": [213, 76]}, "gap_eV": {"r²SCAN+rVV10": 4.65, "PBEsol": 4.16, "LDA": 4.13, "HSE06": 5.85}, "lattice_constants_A": {"r²SCAN+rVV10": [5.186, 5.111, 5.116], "PBEsol": [5.177, 5.108, 5.112], "LDA": [5.126, 5.065, 5.069], "HSE06": [5.198, 5.125, 5.128]}, "share_of_Hf_and_Zr_with_eight_bonds_of_those_that_vacancies_allow": {"r²SCAN+rVV10": 0.43, "PBEsol": 0.43, "LDA": 0.43, "HSE06": 0.43}, "no_value": {"r²SCAN": "It distorted past our own limits for counting it as that phase. It ended 0.34 Å rms from the pure tetragonal phase, with 3 atoms over 0.7 Å from its sites, and 40% of the way to the polar phase."}, "what_explains_them_in_r²SCAN+rVV10": {"volume_per_cation_site_A3": 33.9, "density_g_per_cm3": 10.076, "by_element": {"La": {"coordination": 7.7, "bond_A": 2.44, "bader_charge_e": 2.15, "mean_born_charge_e": 4.24, "shift_against_O_pm_per_MV_per_cm": 0.77}, "Hf": {"coordination": 6.7, "bond_A": 2.138, "bader_charge_e": 2.73, "mean_born_charge_e": 5.2, "shift_against_O_pm_per_MV_per_cm": 1.45}, "Gd": {"coordination": 7.0, "bond_A": 2.336, "bader_charge_e": 2.21, "mean_born_charge_e": 4.03, "shift_against_O_pm_per_MV_per_cm": 1.15}, "O": {"coordination": 3.4, "bond_A": 2.153, "bader_charge_e": -1.37, "mean_born_charge_e": -2.62}}, "largest_shear_stress_that_the_held_shape_leaves_GPa": 0.3, "anions'_mean_tetragonal_shift_along_a_b_c_A": [0.18, 0.03, 0.04], "vacancies'_and_guest_anions'_sites": [{"what": "anion vacancy", "bonded_sites": ["Hf", "Hf", "Hf", "Hf"], "nearest_dopant_A": 4.0, "nearest_vacancy_A": 5.7}, {"what": "anion vacancy", "bonded_sites": ["Hf", "Hf", "Hf", "La"], "nearest_dopant_A": 2.1, "nearest_vacancy_A": 5.7}], "effective_polar_frequency_per_cm": 227, "ions'_part_of_the_permittivity_33": {"linear": 32.6, "between fields of ±1 MV/cm": 34.4}}}, "monoclinic (P2₁/c)": {"mean_static_permittivity": {"r²SCAN+rVV10": 18.5, "r²SCAN": 19.1, "PBEsol": 19.6, "LDA": 18.5, "HSE06": 18.4}, "static_permittivity's_principal_values": {"r²SCAN+rVV10": [15.7, 19.4, 20.5], "r²SCAN": [16.2, 19.9, 21.1], "PBEsol": [16.7, 20.4, 21.6], "LDA": [15.8, 19.4, 20.4], "HSE06": [16.0, 19.0, 20.2]}, "mean_optical_permittivity": {"r²SCAN+rVV10": 4.54, "r²SCAN": 4.5, "PBEsol": 4.9, "LDA": 4.93, "HSE06": 4.21}, "Hill_bulk_and_shear_moduli_GPa": {"r²SCAN+rVV10": [172, 90]}, "gap_eV": {"r²SCAN+rVV10": 3.91, "r²SCAN": 3.98, "PBEsol": 3.44, "LDA": 3.39, "HSE06": 5.08}, "lattice_constants_A": {"r²SCAN+rVV10": [5.294, 5.133, 5.23], "r²SCAN": [5.327, 5.159, 5.233], "PBEsol": [5.304, 5.144, 5.222], "LDA": [5.244, 5.093, 5.185], "HSE06": [5.337, 5.175, 5.226]}, "what_explains_them_in_r²SCAN+rVV10": {"angles_deg": [90.0, 90.0, 98.2], "volume_per_cation_site_A3": 35.18, "density_g_per_cm3": 9.71, "by_element": {"La": {"coordination": 6.4, "bond_A": 2.397, "bader_charge_e": 2.14, "mean_born_charge_e": 4.26, "shift_against_O_pm_per_MV_per_cm": 0.76}, "Hf": {"coordination": 6.5, "bond_A": 2.122, "bader_charge_e": 2.71, "mean_born_charge_e": 5.09, "shift_against_O_pm_per_MV_per_cm": 0.57}, "Gd": {"coordination": 6.4, "bond_A": 2.297, "bader_charge_e": 2.2, "mean_born_charge_e": 4.02, "shift_against_O_pm_per_MV_per_cm": 0.66}, "O": {"coordination": 3.3, "bond_A": 2.135, "bader_charge_e": -1.36, "mean_born_charge_e": -2.57}}, "largest_shear_stress_that_the_held_shape_leaves_GPa": 0.2, "vacancies'_and_guest_anions'_sites": [{"what": "anion vacancy", "bonded_sites": ["Gd", "Hf", "Hf"], "nearest_dopant_A": 2.1, "nearest_vacancy_A": 7.5}, {"what": "anion vacancy", "bonded_sites": ["Hf", "Hf", "La"], "nearest_dopant_A": 2.1, "nearest_vacancy_A": 7.5}], "effective_polar_frequency_per_cm": 320, "ions'_part_of_the_permittivity_33": {"linear": 15.0, "between fields of ±1 MV/cm": 15.0}}}}, "changes": {"from": "HfO2, stress-free", "the polar phase's mean static permittivity": {"r²SCAN+rVV10": 2.4, "r²SCAN": 2.0, "PBEsol": 2.5, "LDA": 3.3, "HSE06": 2.3, "methods_agree_on_the_sign": "yes"}, "the polar phase's e33, in C/m²": {"r²SCAN+rVV10": 0.54, "r²SCAN": 0.51, "PBEsol": 0.6, "LDA": 0.76, "HSE06": 0.64, "methods_agree_on_the_sign": "yes"}, "the polar phase's d33 with its plane clamped, in pm/V": {"r²SCAN+rVV10": 1.41, "r²SCAN": 1.28, "PBEsol": 1.67, "LDA": 2.26, "HSE06": 1.63, "methods_agree_on_the_sign": "yes"}, "the tetragonal phase's mean static permittivity": {"r²SCAN+rVV10": -46.1, "PBEsol": -50.1, "LDA": -24.9, "HSE06": -41.5, "methods_agree_on_the_sign": "yes"}, "the monoclinic phase's mean static permittivity": {"r²SCAN+rVV10": 1.2, "r²SCAN": 1.5, "PBEsol": 1.4, "LDA": 1.0, "HSE06": 1.4, "methods_agree_on_the_sign": "yes"}}, "r²SCAN+rVV10_structure_of_the_polar_phase": {"cell_A": [[10.486, 0.0, 0.0], [0.0, 10.184, 0.0], [0.0, 0.0, 10.27]], "fractional_positions": {"La": "0.9854 0.0062 0.9898; 0.5026 0.5054 0.4946", "Hf": "0.9918 0.9963 0.4983; 0.0140 0.7518 0.7519; 0.0178 0.7623 0.2455; 0.9852 0.4939 0.0003; 0.9812 0.4897 0.5005; 0.0113 0.2614 0.7525; 0.0216 0.2615 0.2559; 0.7592 0.9753 0.7238; 0.7677 0.9941 0.2524; 0.7359 0.7600 0.0013; 0.7576 0.7538 0.4779; 0.7677 0.4922 0.2505; 0.7382 0.2711 0.0145; 0.7486 0.2537 0.4872; 0.4815 0.9963 0.0085; 0.4869 0.9753 0.5104; 0.5114 0.7659 0.7754; 0.5155 0.7630 0.2447; 0.4835 0.4925 0.9949; 0.4904 0.2452 0.7400; 0.2627 0.9889 0.7557; 0.2678 0.9894 0.2620; 0.2309 0.7571 0.0024; 0.2269 0.7554 0.5016; 0.2622 0.4920 0.7496; 0.2659 0.4963 0.2484; 0.2356 0.2649 0.0061; 0.2352 0.2612 0.5045", "Gd": "0.7543 0.4809 0.7535; 0.5035 0.2469 0.2453", "O": "0.8592 0.8469 0.8592; 0.8865 0.8539 0.6174; 0.8767 0.8631 0.3695; 0.8754 0.8504 0.1282; 0.9365 0.5887 0.8246; 0.7919 0.5781 0.5564; 0.9221 0.6035 0.3306; 0.8173 0.5937 0.0714; 0.8718 0.3485 0.8869; 0.8887 0.3495 0.6197; 0.8730 0.3595 0.3742; 0.8861 0.3651 0.1327; 0.8729 0.1112 0.8046; 0.8166 0.0767 0.5555; 0.9339 0.0989 0.3287; 0.8140 0.1127 0.0990; 0.6160 0.9127 0.8709; 0.6276 0.8165 0.6167; 0.6221 0.8873 0.3795; 0.6334 0.8983 0.1263; 0.6695 0.6620 0.8362; 0.6690 0.6511 0.3290; 0.5634 0.6670 0.0672; 0.6063 0.3492 0.8710; 0.6283 0.3387 0.6177; 0.6371 0.3859 0.3644; 0.6354 0.4084 0.1144; 0.5888 0.0815 0.6511; 0.6740 0.1396 0.3437; 0.5793 0.1561 0.0525; 0.3685 0.8562 0.8862; 0.3838 0.8561 0.6384; 0.3689 0.8430 0.3864; 0.3834 0.8634 0.1334; 0.4406 0.5829 0.8081; 0.3115 0.6003 0.5793; 0.4276 0.5968 0.2979; 0.3196 0.5945 0.0602; 0.3586 0.3590 0.8709; 0.3752 0.3537 0.6271; 0.3560 0.3634 0.3751; 0.3779 0.3685 0.1146; 0.4105 0.0977 0.8481; 0.3333 0.1040 0.5973; 0.4234 0.0779 0.3555; 0.3305 0.1066 0.1023; 0.1246 0.8796 0.8657; 0.1356 0.8949 0.6219; 0.1179 0.8941 0.3748; 0.1431 0.8878 0.1321; 0.1824 0.6530 0.8253; 0.0563 0.6583 0.5729; 0.1764 0.6571 0.3259; 0.0660 0.6612 0.0730; 0.1150 0.3900 0.8770; 0.1301 0.3940 0.6283; 0.1142 0.3966 0.3799; 0.1338 0.4061 0.1260; 0.1559 0.1424 0.8398; 0.0718 0.1557 0.5838; 0.1810 0.1553 0.3389; 0.0837 0.1746 0.0928"}}, "notes_on_the_results": {"doubts": ["In HSE06 the polar cell lies 25% of the way from the pure phase to the tetragonal phase, so its piezoelectric constants can be far from an undistorted one's.", "In every method the tetragonal cell has distorted with the cell's own period, and only 43% of the Hf and Zr that could have eight bonds keep them. That can halve its permittivity."]}, "run_times": ["one phase's search with PET-MAD, and its r²SCAN+rVV10 relaxations in our DFT code, 6 runs (94 atoms): 1,389 to 5,824 s each on 8 vCPUs (AMD EPYC).", "r²SCAN+rVV10 relaxations and responses to fields and strains, for 3 phases, in our DFT code (94 atoms): 4,542 s on 16 vCPUs (AMD EPYC).", "the phases relaxed again in r²SCAN, in our DFT code, with steps from PET-MAD (94 atoms): 492 s on 8 vCPUs (AMD EPYC).", "r²SCAN relaxations and responses to fields and strains, for 2 phases, in our DFT code (94 atoms): 1,733 s on 16 vCPUs (AMD EPYC).", "the phases relaxed again in PBEsol, in our DFT code, with steps from PET-MAD (94 atoms): 211 s on 8 vCPUs (AMD EPYC).", "PBEsol relaxations and responses to fields and strains, for 3 phases, in our DFT code (94 atoms): 1,552 s on 16 vCPUs (AMD EPYC).", "the phases relaxed again in LDA, in our DFT code, with steps from PET-MAD (94 atoms): 245 s on 8 vCPUs (AMD EPYC).", "LDA relaxations and responses to fields and strains, for 3 phases, in our DFT code (94 atoms): 1,652 s on 16 vCPUs (AMD EPYC).", "HSE06 relaxations and responses to fields and strains, for 3 phases, in our DFT code (94 atoms): 573 s on one H200."]}